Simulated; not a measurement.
{"formula": "SbN2F5", "space_group": "Immm", "property": "a calculation that gave no result", "of": {"calculation": "the phonons' Boltzmann equation", "settings": {"functional": "r2SCAN", "temperature": 300, "grain": 100}}, "method": {"name": "the phonons' Boltzmann equation, for the crystal as relaxed in r²SCAN+rVV10", "program": "dft"}, "notes": ["The remaining notes are on the crystal's structure and ground state.", "The gap of a halide in r²SCAN+rVV10 is typically 25 to 35% too narrow, by our tests."], "caution": "The crystal's structure or ground state is in some doubt; see the notes after the results.", "structure": {"cell": {"a": 4.052, "b": 7.412, "c": 8.667}, "sites": [["Sb", "2a", 0, 0, 0], ["N", "4h", 0, 0.0738, 0.5], ["F", "2b", 0, 0.5, 0.5], ["F", "8l", 0, 0.1759, 0.1521]], "relaxed_in": "r²SCAN+rVV10", "starting_structure": "a calculated one from the Alexandria database"}, "ground_state": {"method": "r²SCAN+rVV10", "program": "dft", "energy_above_hull_meV_per_atom": 21, "magnetic_order": "none"}, "notes_on_the_results": {"notes": ["The conductivity isn't settled, since the fitted force constants miss the harmonic forces by 17.3%, where the limit is 5%. That is a failure of the fit, which can come of displacing a loosely held atom too far, and isn't a finding about the crystal.", "The remaining notes are on the crystal's structure and ground state.", "The crystal's relaxation began in space group C2/m with 8 atoms in the primitive cell, and ended within 0.03 Å of the higher symmetry of space group Immm.", "Learned potentials relaxed some other structures of this formula and put them higher, and DFT didn't calculate them, so one may still be lower."]}, "run_times": {"this_calculation": ["Drawing of randomly displaced supercells: 1 s on 4 vCPUs (AMD EPYC).", "r²SCAN+rVV10 single point, 118 runs: from 8 s (24 atoms, 2×2×2 k-mesh) to 25 s (40 atoms, 6 k-points) on 4 vCPUs, summing to 25 min.", "r²SCAN+rVV10 single point, 26 runs (40 atoms): from 6 s to 10 s (both of those: 2×2×2 k-mesh) on 16 vCPUs (AMD EPYC), summing to 3.4 min.", "r²SCAN DFPT permittivity and Born charges with their ground state (8 atoms, 81 k-points, further k-points of its own for the field's response): 11 s on 4 vCPUs (AMD EPYC).", "phono3py, harmonic phonons, after a fit of force constants to given forces (8 atoms, 1,274 q-points): 26 s on 16 vCPUs (AMD EPYC).", "Together these used 2.7 vCPU-hours."]}}